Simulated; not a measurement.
{"title": "an adsorbed PtCl taking Cl from the terrace, and leaving as PtCl₂, on Pt(111) with 1 Cl on the cell's terrace", "sort": "a metal adatom's uptake of a ligand, and its desorption", "process": "chemical etching, by neutral molecules or atoms in a vacuum, with no ions, light or solvent", "equation": "*PtCl + *Cl → PtCl₂(g)", "notation": "A star marks an atom or group that is bound to the metal, and (g) one molecule in the gas. The adatom is written with every ligand that touches it, whether or not that also touches the terrace.", "surface": "Pt(111), with one Pt adatom as *PtCl, and 1 further Cl on the terrace in each cell (0.9 per nm²). A learned potential relaxed 240 arrangements, and DFT 3 of the lowest that have just those ligands on the adatom, a further Cl near it and a whole terrace. The lowest that kept those ligands and the terrace in DFT is used, and another form may be lower.", "series": [{"series": "A metal's adatom takes a ligand from the terrace and desorbs (the element that it takes: Cl; the atoms of that element that it already has: 1; its other ligands, which are O atoms: 0; the atoms of that element on the cell's terrace: 1)", "what_changes": "the metal and its face", "here": "Pt on Pt(111)"}, {"series": "A metal's adatom takes a ligand from the terrace and desorbs (the metal and its face: Pt on Pt(111); the atoms of that element that it already has: 1; its other ligands, which are O atoms: 0; the atoms of that element on the cell's terrace: 1)", "what_changes": "the element that it takes", "here": "Cl"}, {"series": "A metal's adatom takes a ligand from the terrace and desorbs (the metal and its face: Pt on Pt(111); the element that it takes: Cl; its other ligands, which are O atoms: 0; the atoms of that element on the cell's terrace: 1)", "what_changes": "the atoms of that element that it already has", "here": 1}, {"series": "A metal's adatom takes a ligand from the terrace and desorbs (the metal and its face: Pt on Pt(111); the element that it takes: Cl; the atoms of that element that it already has: 1; its other ligands, which are O atoms: 0)", "what_changes": "the atoms of that element on the cell's terrace", "here": 1}], "method": {"slab": "The slab was cut from the bulk crystal, with 4 atomic layers. The lowest 2 are held at the bulk's places. For this record DFT relaxed all but the 32 held atoms of the slab's 67 (Pt₆₅Cl₂), in a periodic cell of 11.10 by 11.10 Å at 120° (1.07 nm²) that is 22.5 Å high.", "dft": "Plane-wave PAW DFT, with a cutoff of 570 eV (around which the plane waves fade out), a 3×3 mesh of k-points centred on Γ, Gaussian smearing of 0.2 eV and a dipole correction. Each gas is one molecule in a box, at the same cutoff. Structures were converged on r²SCAN+rVV10's own forces, to 0.03 eV/Å unless a doubt says otherwise, by our optimiser, in which a learned potential only chooses the next point. Each energy is then a single point with a search for lower electronic states, magnetic ones included. The values in rev-vdW-DF2 and RPBE are such single points on r²SCAN+rVV10's structures, and not those methods' own minima or saddles. RPBE has no dispersion term, so can put a state that dispersion binds, as it does a large adsorbed molecule, far too high.", "search": "Paths were searched with the potential PET-MAD (PET-MAD-S 1.6, learned from r²SCAN without spin), with D3(BJ) added. From 2 choices of reacting atoms it relaxed 95 poses with the bonds half made, tried to climb from 2 of them to saddles, and drove the bonds from 10 other starts, and found 10 paths, repeats included. The choices were of these sorts: with Cl pulled along the terrace; with Cl pulled off the terrace. 4 of the lowest paths were then tried in DFT. The record gives the lowest, preferring those without side reactions. Each saddle has a negative curvature in DFT, and was followed down on both sides. A lower path, or another reaction altogether, may exist. Beside those counts, a second search from 22 new starts, with another learned potential, offered DFT two further paths. Lastly, a learned potential tried 266 hops, turns and uptakes, in search of a lower route, with any minima that the terrace's symmetry or an exchange of like atoms relates taken as one. That gave none that DFT confirmed as clearly lower.", "zero_point_terms": "They are harmonic, from the vibrations of 9 atoms at and around the reacting bonds, with all the others held.", "warnings": "The optimiser's points go through the program's interface for dynamics, which can warn of a trajectory's energy whenever the search jumps to an unrelated structure. A real change of electronic state at a given structure shows against its single point, and is then listed as a doubt."}, "known_errors": ["This sort of step hasn't been checked against measurements. In a related check of 14 measured bonds of H, O, Cl and I atoms to metals, r²SCAN+rVV10 overbound by a mean 12% (28% in the four with a halogen), where RPBE erred by 5%.", "In 25 such steps whose site and path were searched again, from other seeds and harder, the barrier moved by a mean 0.09 eV (16%). It fell by 0.1 to 0.2 eV in four, and rose by 0.1 to 0.5 eV in six. ", "Energies are electronic ones, extrapolated to no smearing, with no zero-point, thermal or entropy terms and no spin–orbit coupling. They hold for this slab and coverage, and the slab's size wasn't varied for this case.", "The adatom stands for one that a step edge, an ion or earlier etching has supplied, and the cost of making it isn't included. Real metals often etch through a thicker reacted layer, or as dimers and trimers, which weren't calculated."], "doubts": ["The leaving molecule has an open shell, for which semilocal DFT without spin–orbit coupling is less sure. That bears only on the energies to the gas.", "Some of these results are doubtful; see the notes after them."], "reacting_bonds": {"mechanism_searched": "The adatom binds one more Cl, which may also stay bound to the terrace. The path ends at the adsorbed PtCl₂, if that has a minimum, and the desorption is then given only as an energy.", "bonds_to_form": ["Pt65–Cl67"], "bonds_free_to_break_or_stay": ["Pt59–Cl67", "Pt63–Cl67"]}, "outcome": "One saddle was found on the path. The step's largest rise is from the surface before the step to the products apart. The barrier's saddle is that of the approach across the terrace, with the new bond's atoms still 3.8 Å apart. At the path's end the new ligand is on 1 terrace atom.", "values": [{"quantity": "barrier", "definition": "The energy of the saddle less that of the surface before the step.", "eV": {"r²SCAN+rVV10": 0.29, "rev-vdW-DF2": 0.19, "RPBE": 0.05}, "agreement": "The slab's 2 methods with dispersion span 0.10 eV, or 34% of r²SCAN+rVV10's value.", "zero_point_term_to_add_eV": {"r²SCAN+rVV10": -0.01}}, {"quantity": "reverse barrier", "definition": "The energy of the saddle less that of the path's end.", "eV": {"r²SCAN+rVV10": 0.11, "rev-vdW-DF2": 0.11, "RPBE": 0.05}, "agreement": "The slab's 2 methods with dispersion span 0.00 eV, or 0% of r²SCAN+rVV10's value.", "zero_point_term_to_add_eV": {"r²SCAN+rVV10": -0.01}}, {"quantity": "largest rise", "definition": "Each method's own largest rise from one state to a later one, between the reactants and the products, among the states that it calculated. In r²SCAN+rVV10 it's from the surface before the step to the products apart.", "eV": {"r²SCAN+rVV10": 3.54, "rev-vdW-DF2": 3.13, "RPBE": 1.83}, "agreement": "The slab's 2 methods with dispersion span 0.41 eV, or 12% of r²SCAN+rVV10's value.", "zero_point_term_to_add_eV": {"r²SCAN+rVV10": -0.02}}, {"quantity": "reaction energy", "definition": "The energy of the products apart less that of the surface before the step. It's negative where the step releases energy. The surface after was relaxed from this path's end, and may not be in its lowest form.", "eV": {"r²SCAN+rVV10": 3.54, "rev-vdW-DF2": 3.13, "RPBE": 1.83}, "agreement": "The slab's 2 methods with dispersion agree on the sign, and span 0.41 eV, or 12% of r²SCAN+rVV10's value. RPBE, without dispersion, has the same sign as r²SCAN+rVV10.", "zero_point_term_to_add_eV": {"r²SCAN+rVV10": -0.02}}, {"quantity": "reaction energy before anything leaves", "definition": "The energy of the path's end less that of the surface before the step. The path's end may not be the adsorbed product's lowest form.", "eV": {"r²SCAN+rVV10": 0.18, "rev-vdW-DF2": 0.08, "RPBE": 0.0}, "agreement": "The slab's 2 methods with dispersion agree on the sign, and span 0.10 eV, or 56% of r²SCAN+rVV10's value.", "zero_point_term_to_add_eV": {"r²SCAN+rVV10": 0.0}}, {"quantity": "desorption energy of what leaves", "definition": "The energy of the products apart less that of the path's end. It includes the surface's relaxation afterwards, and no barrier to it was searched for. The path's end may not be the adsorbed product's lowest form.", "eV": {"r²SCAN+rVV10": 3.36, "rev-vdW-DF2": 3.05, "RPBE": 1.83}, "agreement": "The slab's 2 methods with dispersion agree on the sign, and span 0.31 eV, or 9% of r²SCAN+rVV10's value. RPBE, without dispersion, has the same sign as r²SCAN+rVV10.", "zero_point_term_to_add_eV": {"r²SCAN+rVV10": -0.02}}, {"quantity": "reaction energy to the lowest adsorbed product found", "definition": "The energy of the lowest adsorbed product of a separate search, to which no path was calculated, less that of the surface before the step. In it the adatom is on 2 terrace atoms, and has Cl at 2.26 Å (on 1 terrace atom) and Cl at 2.26 Å (on 1 terrace atom).", "eV": {"r²SCAN+rVV10": -0.18, "rev-vdW-DF2": -0.19, "RPBE": -0.04}, "agreement": "The slab's 2 methods with dispersion agree on the sign, and span 0.01 eV, or 6% of r²SCAN+rVV10's value. RPBE, without dispersion, has the same sign as r²SCAN+rVV10."}, {"quantity": "desorption energy from the lowest adsorbed product found", "definition": "The energy of the products apart less that of this adsorbed product. No barrier to it was searched for.", "eV": {"r²SCAN+rVV10": 3.72, "rev-vdW-DF2": 3.32, "RPBE": 1.86}, "agreement": "The slab's 2 methods with dispersion agree on the sign, and span 0.40 eV, or 11% of r²SCAN+rVV10's value. RPBE, without dispersion, has the same sign as r²SCAN+rVV10."}], "rate_constants": {"about": "log₁₀ of rates in s⁻¹ over one saddle at one site, by harmonic transition-state theory. Each takes its method's energies, and r²SCAN+rVV10's quantum vibrations of the atoms that the zero-point terms cover, with those under 50 cm⁻¹ raised to that. The spread is that of the methods with dispersion. It isn't the whole error, since tunnelling, other paths, anharmonic motion and the other atoms' entropy are left out. None is given where a barrier is too low for the theory, or from a molecule that the method binds by under 3kT. They haven't been checked against measurements, and aren't rates of growth or etching.", "tables": [{"of": "From the surface before the step over the saddle. The products lie above this saddle, so the whole step can be far slower.", "rates": [{"celsius": 25, "log10_per_second": {"r²SCAN+rVV10": 8.2, "rev-vdW-DF2": 9.9, "RPBE": null}, "spread_in_decades": 1.7}, {"celsius": 250, "log10_per_second": {"r²SCAN+rVV10": 10.3, "rev-vdW-DF2": 11.3, "RPBE": null}, "spread_in_decades": 1.0}, {"celsius": 600, "log10_per_second": {"r²SCAN+rVV10": 11.4, "rev-vdW-DF2": 12.0, "RPBE": null}, "spread_in_decades": 0.6}]}, {"of": "Backwards from the path's end over the saddle.", "rates": [{"celsius": 25, "log10_per_second": {"r²SCAN+rVV10": 10.8, "rev-vdW-DF2": 10.9, "RPBE": 11.8}, "spread_in_decades": 0.1}, {"celsius": 250, "log10_per_second": {"r²SCAN+rVV10": 11.6, "rev-vdW-DF2": 11.7, "RPBE": null}, "spread_in_decades": 0.1}, {"celsius": 600, "log10_per_second": {"r²SCAN+rVV10": 12.1, "rev-vdW-DF2": 12.1, "RPBE": null}, "spread_in_decades": 0.0}]}]}, "states": {"about": "All of these are r²SCAN+rVV10's, unless a key names another method. An atom's number is its place in the cell, and a bonded neighbour is any atom within about 1.3 times the sum of the covalent radii, which at a saddle can be a mere contact. Energies count from the surface before the step, with any arriving gas far away. An imaginary wavenumber is from DFT's curvature along a direction that the optimiser's model gave, so its size is a lower limit. Atoms' moments are Hirshfeld's. Where a molecule has no bound empty level, its LUMO is a state of its box. A d band's centre is taken from 10 eV below the Fermi level to 5 eV above. The dipole is the whole cell's, and is positive where its positive end is on top.", "in_order": [{"state": "the surface before the step", "is": "a minimum", "energy_eV": 0.0, "lengths_Å": {"Pt65–Cl67": 4.8, "Pt59–Cl67": 2.47, "Pt63–Cl67": 2.46}, "bonded_neighbours_Å": {"Pt59": "Cl67 2.47, 9 Pt at 2.68 to 2.97", "Pt63": "Cl67 2.46, 9 Pt at 2.68 to 2.97", "Pt65": "Cl66 2.19, Pt56 2.54, Pt57 2.55, Pt53 2.55", "Cl67": "Pt63 2.46, Pt58 2.46, Pt59 2.47"}, "bader_charges_e": {"Pt59": 0.06, "Pt63": 0.06, "Pt65": 0.21, "Cl67": -0.3}, "work_function_eV": 6.1, "d_band_centres_from_the_fermi_level_eV": {"Pt59": -2.68, "Pt63": -2.68, "Pt65": -2.28}, "dipole_e_Å": -0.16}, {"state": "the path's start", "is": "a minimum", "energy_eV": 0.0, "lengths_Å": {"Pt65–Cl67": 4.8, "Pt59–Cl67": 2.46, "Pt63–Cl67": 2.46}}, {"state": "the saddle", "is": "a saddle", "energy_eV": 0.29, "lengths_Å": {"Pt65–Cl67": 3.84, "Pt59–Cl67": 3.26, "Pt63–Cl67": 3.23}, "angles_deg": {"Pt59–Cl67–Pt65": 120, "Pt63–Cl67–Pt65": 121}, "imaginary_wavenumber_per_cm": 44, "bonded_neighbours_Å": {"Pt59": "9 Pt at 2.73 to 2.82", "Pt63": "9 Pt at 2.73 to 2.82", "Pt65": "Cl66 2.19, Pt56 2.54, Pt57 2.55, Pt53 2.55", "Cl67": "Pt58 2.29"}, "bader_charges_e": {"Pt59": 0.0, "Pt63": 0.0, "Pt65": 0.23, "Cl67": -0.35}, "work_function_eV": 6.33, "dipole_e_Å": -0.3}, {"state": "the path's end", "is": "a minimum", "energy_eV": 0.18, "lengths_Å": {"Pt65–Cl67": 2.43, "Pt59–Cl67": 4.11, "Pt63–Cl67": 4.11}, "bonded_neighbours_Å": {"Pt59": "9 Pt at 2.74 to 2.79", "Pt63": "9 Pt at 2.74 to 2.79", "Pt65": "Cl66 2.24, Cl67 2.43, Pt57 2.54, Pt53 2.54, Pt56 2.60", "Cl67": "Pt58 2.38, Pt65 2.43"}, "bader_charges_e": {"Pt59": -0.04, "Pt63": -0.04, "Pt65": 0.37, "Cl67": -0.29}, "work_function_eV": 6.35, "dipole_e_Å": -0.32}, {"state": "the surface after the step", "is": "a minimum", "bonded_neighbours_Å": {"Pt59": "9 Pt at 2.78 to 2.79", "Pt63": "9 Pt at 2.78 to 2.79"}, "bader_charges_e": {"Pt59": -0.05, "Pt63": -0.05}, "work_function_eV": 5.82, "dipole_e_Å": 0.0}, {"state": "the leaving gas", "is": "a molecule of PtCl₂", "lengths_Å": {"Pt65–Cl67": 2.15}, "bonded_neighbours_Å": {"Pt65": "Cl66 2.15, Cl67 2.15", "Cl67": "Pt65 2.15"}, "bader_charges_e": {"Pt65": 0.57, "Cl67": -0.29}, "moments_muB": {"molecule": 2.0, "Pt65": 1.16, "Cl66": 0.42, "Cl67": 0.42}, "homo_lumo_gap_eV": {"r²SCAN+rVV10": 1.53}}]}, "structures": {"about": "Positions in Å of the reacting groups and the atoms that hold them, with the vacuum along +z. The minima and saddles are r²SCAN+rVV10's. The slab is periodic in its plane, so two bonded atoms may be printed a cell apart.", "the path's start": "Pt53 2.68 6.42 12.83; Pt56 4.16 3.94 12.82; Pt57 5.65 6.42 12.83; Pt58 4.16 8.71 12.77; Pt59 2.68 11.28 12.80; Pt63 5.65 11.28 12.80; Pt65 4.16 5.61 14.74; Cl66 4.17 5.72 16.94; Cl67 4.16 10.41 14.56", "the saddle": "Pt53 2.70 6.42 12.82; Pt56 4.16 3.91 12.81; Pt57 5.63 6.41 12.82; Pt58 4.17 8.80 12.84; Pt59 2.76 11.23 12.77; Pt63 5.57 11.24 12.78; Pt65 4.17 5.57 14.73; Cl66 4.17 5.43 16.92; Cl67 4.20 9.40 15.05", "the path's end": "Pt53 2.67 6.44 12.74; Pt56 4.16 3.98 12.91; Pt57 5.66 6.44 12.74; Pt58 4.16 8.83 12.92; Pt59 2.77 11.25 12.80; Pt63 5.56 11.25 12.80; Pt65 4.16 5.85 14.71; Cl66 4.16 4.96 16.76; Cl67 4.16 8.23 15.22"}, "notes_on_the_results": {"doubts": ["The program warned of the electronic state or energy of the lowest adsorbed product (unconfirmed nonmagnetic state).", "The program warned of the electronic state or energy of the surface before the step (unconfirmed nonmagnetic state).", "The program warned of the electronic state or energy of the path's start (unconfirmed nonmagnetic state).", "The program warned of the electronic state or energy of the saddle (unconfirmed nonmagnetic state).", "The program warned of the electronic state or energy of the path's end (unconfirmed nonmagnetic state).", "The program warned of the electronic state or energy of the surface after the step (unconfirmed nonmagnetic state)."]}, "run_times": ["search for an adatom's site with the learned potential PET-MAD and D3(BJ), 2 runs (67 atoms): 283 to 413 s each on 16 vCPUs (AMD EPYC).", "r²SCAN+rVV10 relaxation, with the learned potential PET-MAD choosing the steps, 8 runs (64 to 67 atoms): 129 to 480 s each on 16 vCPUs (AMD EPYC, Intel Xeon).", "r²SCAN+rVV10 single point, with a search for lower electronic states, 11 runs (64 to 67 atoms): 1,354 to 2,845 s each on 16 vCPUs (AMD EPYC, Intel Xeon).", "r²SCAN+rVV10 relaxations of a molecule in the DFT code, from several shapes and spins (3 atoms): 862 s on 8 vCPUs (AMD EPYC).", "search for the step's paths with the learned potential PET-MAD and D3(BJ) (67 atoms): 1,836 s on 16 vCPUs (AMD EPYC).", "starts for a second search with the learned potential PET-MAD and D3(BJ) (67 atoms): 391 s on 8 vCPUs (AMD EPYC).", "searches for saddles and their ends with a learned potential, and not DFT, 6 runs (67 atoms): 66 to 160 s each on one shared H100.", "single points on a second search's paths with the learned potential PET-MAD and D3(BJ) (67 atoms): 44 s on 4 vCPUs (AMD EPYC).", "r²SCAN+rVV10 search for saddles and their ends in the DFT code, with the learned potential PET-MAD choosing the steps (67 atoms): 1,875 s on 16 vCPUs (AMD EPYC).", "r²SCAN+rVV10 relaxation of a molecule in the DFT code, with the learned potential PET-MAD choosing the steps, 2 runs (3 atoms): 31 to 36 s each on 8 vCPUs (AMD EPYC).", "r²SCAN+rVV10 single point of a molecule in the DFT code, with a search for lower electronic states, 2 runs (3 atoms): 88 to 89 s each on 8 vCPUs (Intel Xeon).", "rev-vdW-DF2 single point of a molecule in the DFT code, with a search for lower electronic states (3 atoms): 43 s on 8 vCPUs (Intel Xeon).", "RPBE single point of a molecule in the DFT code, with a search for lower electronic states (3 atoms): 19 s on 8 vCPUs (Intel Xeon).", "rev-vdW-DF2 single point, with a search for lower electronic states, 2 runs (67 atoms): 390 to 414 s each on 16 vCPUs (AMD EPYC, Intel Xeon).", "RPBE single point, with a search for lower electronic states, 2 runs (67 atoms): 355 to 411 s each on 16 vCPUs (AMD EPYC).", "rev-vdW-DF2 single points on 3 structures in the DFT code, with a search for lower electronic states (67 atoms): 2,760 s on 16 vCPUs (Intel Xeon).", "RPBE single points on 3 structures in the DFT code, with a search for lower electronic states (67 atoms): 1,463 s on 16 vCPUs (AMD EPYC).", "r²SCAN+rVV10 force constants by finite differences in the DFT code, 4 runs (64 to 67 atoms): 997 to 4,379 s each on 16 vCPUs (AMD EPYC, Intel Xeon).", "r²SCAN+rVV10 force constants by finite differences in the DFT code (3 atoms): 146 s on 8 vCPUs (Intel Xeon).", "relaxations with a learned potential, and not DFT (67 atoms): 1 s on one shared H100.", "r²SCAN+rVV10 rough relaxation of a proposed saddle across its mode in the DFT code, with the learned potential PET-MAD choosing the steps, 3 runs (67 atoms): 168 to 255 s each on 16 vCPUs (AMD EPYC 9755)."]}